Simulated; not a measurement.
{"film": "amorphous In₂O₃", "guest": "Li", "charge": "+1", "method": "Plane-wave PAW DFT in our DFT code, at Γ, in fixed periodic cells with one added atom of the guest. Many starts were proposed by a learned potential, and r²SCAN found every structure here, with a cutoff of 330 eV, coarse grids and a held total spin. Energies are single points at those structures, with a free spin and the program's search for lower electronic states, in r²SCAN, r²SCAN+rVV10 and PBEsol at 570 eV, and in HSE06 and DD-PBE0 at 510 eV. (The cutoffs are smooth, and the program's warnings quote their upper ends, 10% higher.) Another method may prefer another site, spin or path than r²SCAN's. DD-PBE0 is PBE0 with 1/ε∞ of exact exchange, here 0.23. A full shell with a wide gap was tested for a magnetic state only in r²SCAN. There is no spin–orbit coupling, and no thermal or zero-point term. A cell's highest filled and lowest empty Kohn–Sham levels are given where they lie at the guest, shifted for its images, which can put them outside the gap.", "cells": "The film is modelled by 6 periodic cells, with no surface, which were chosen from 8 for a low energy and a wide gap. First the learned potential PET-MAD-S 1.6 quenched them from the melt at a median rate of about 60 K/ps, with springs to keep hot anions from pairing. r²SCAN, in an earlier build of our DFT code, then aged each by keeping whichever of over 100 local disturbances lowered it, and r²SCAN+rVV10 relaxed it to zero stress. This record uses 2 of them.", "check_against_measurements": "This film and charge haven't been checked. In the method's main check, which it missed, singly charged ions' barriers in SiO₂ and As₂Se₃ were about a quarter too low. Six looser comparisons were from 56% too low to 31% too high, and four disputed or doubtful measurements were missed by factors of 2 to 9.", "known_errors": "Cells' barriers scatter by a median 21% of their mean. A missed chain leaves a barrier too high, and a missed site too low. Searched twice as hard from another seed, 11 barriers under 2.8 eV moved by a mean of 7% (37% at worst). Higher ones are usually too high: 11 moved by a mean of 12% (39% at worst), mostly downwards. The RPA, at r²SCAN's structures, differed from 113 full shells' barriers by a mean of 4%, and VASP's r²SCAN from 14 barriers by 1%. In cells four times as large, 9 barriers at charge +1 moved by a mean of 1.4%, and 3 other saddles weren't found again. Real films have rarer and deeper traps, and other defects, than a few small cells do.", "film_alone": {"atoms_in_a_cell": {"In": 42, "O": 63}, "density_g_per_cm3": 7.13, "r²SCAN_permittivity_at_Γ_as_a_median_of_three_cells": {"static": 15.25, "optical": 4.4}, "gap_at_Γ_eV": {"r²SCAN": 1.14, "r²SCAN+rVV10": 1.1, "PBEsol": 0.56, "HSE06": 2.1, "DD-PBE0": 2.64}}, "definitions": "A cell's barrier is the highest top on the lowest chain of hops found that takes the guest from its lowest site to a site at least 10 Å away, and counts from the lowest site. The search, in r²SCAN, pulled the guest from the low sites in many directions, ran elastic bands between some of them, converged the saddles that mattered, and relaxed to both sides of each. The other methods were run only at the first site and r²SCAN's one or two highest tops, so they can miss their own highest. It's that atom's own barrier, with no field and no other defect. The charge is the whole cell's, and the barrier has no correction for its images. The film's strain energy is that of its atoms as they stand, with the guest taken away, over the untouched film. Its lasting change compares the last site with the first, each emptied and relaxed. Two of the film's atoms count as bonded up to 0.33 Å over their covalent radii's sum, unless both are Si, Ge, B or P and they share two or more N, O or C neighbours. A bond is listed as broken or made only if their distance also changes by over 0.5 Å, and a metal's contacts with metals, Si or Ge aren't listed.", "this_charge's_mean_energy_over_the_stablest_at_mid-gap_eV": {"r²SCAN": 0.0, "HSE06": 0.0}, "mean_barrier_eV": {"r²SCAN": 1.4, "r²SCAN+rVV10": 1.41, "PBEsol": 1.34, "HSE06": 1.4, "DD-PBE0": 1.4}, "methods_spread_percent_of_r²SCAN's": 5, "methods_agree_on_the_cells'_order": true, "rates": {"about": "log₁₀ of the rate a second of such a move, from each method's mean barrier, with an assumed prefactor of 10¹³ a second, no field, and the film and the charge unchanged. An error of 0.2 eV is 1.5 powers of ten at 400 °C.", "100 °C": {"r²SCAN": -5.9, "r²SCAN+rVV10": -6.0, "PBEsol": -5.1, "HSE06": -5.9, "DD-PBE0": -5.9, "r²SCAN's_slowest_and_fastest_cells": [-13.0, 1.1]}, "400 °C": {"r²SCAN": 2.5, "r²SCAN+rVV10": 2.4, "PBEsol": 3.0, "HSE06": 2.5, "DD-PBE0": 2.5, "r²SCAN's_slowest_and_fastest_cells": [-1.4, 6.4]}}, "by_cell": {"cell 1": {"search": "426 pulls and 26 bands met 72 sites and 36 converged saddles, in 9,109 force calls, of which the last 3,670 gained little or nothing.", "barrier_eV": {"r²SCAN": 0.88, "r²SCAN+rVV10": 0.89, "PBEsol": 0.84, "HSE06": 0.81, "DD-PBE0": 0.82}, "r²SCAN": {"lowest_site": {"film's_bonds_changed": {"broken": {"In–O": 1}, "made": {"In–O": 1}}, "neighbours_Å": "O 1.76, O 1.82, O 1.87, O 1.99, In 2.50", "guest's_Bader_charge_e": 0.87, "cell's_moment_μB": 0, "film's_strain_energy_eV": 1.07, "atoms_within_3.6_Å_of_the_guest_xyz": "O -0.04 0.54 -1.68; O -1.40 0.69 0.93; O 1.55 0.43 0.94; O -0.89 -1.78 -0.08; In 0.24 -0.34 2.47; In -1.96 1.38 -0.99; In -0.36 -1.55 -2.14; In 2.45 -1.33 0.35; O 1.16 -2.18 1.86; O 1.37 -2.67 -1.04; O -2.46 -0.54 -2.01; In 1.42 1.54 -2.73; In -1.19 2.65 1.86"}, "highest_top": {"distance_from_the_lowest_site_Å": 8.0, "film's_bonds_changed_since_then": {"broken": {"In–O": 2}, "made": {"In–O": 2}}, "neighbours_Å": "O 1.72, O 1.74, O 1.88, In 2.49, In 2.53, In 2.77", "guest's_Bader_charge_e": 0.86, "cell's_moment_μB": 0, "film's_strain_energy_eV": 1.1, "atoms_within_3.6_Å_of_the_guest_xyz": "O -1.50 -0.19 -0.81; O 0.46 0.02 1.68; O 1.32 0.35 -1.29; In -0.54 1.37 -2.01; In 2.42 0.43 0.61; In -0.39 -1.99 1.65; In 0.36 -1.84 -2.04; O 0.45 -2.77 -0.19; In -2.94 0.82 0.39; O -2.54 -0.87 1.71; O -1.90 2.27 1.48; In -0.44 1.56 2.91; O -0.64 -0.53 -3.25; O -0.02 3.29 -1.04"}, "hops": [{"top_eV": 0.63, "neighbours_at_the_top_Å": "O 1.70, O 1.76, O 2.31, O 2.35, In 2.45", "next_site_eV": 0.23, "neighbours_there_Å": "O 1.80, O 1.91, O 2.07, O 2.18, In 2.49", "guest_moves_Å": 4.4, "film's_largest_move_Å": 0.8, "lesser_sites_passed": 6}, {"top_eV": 0.84, "neighbours_at_the_top_Å": "O 1.89, O 1.91, O 2.22, In 2.56, In 2.69", "next_site_eV": 0.57, "neighbours_there_Å": "O 1.83, O 1.95, O 1.98, O 2.03, In 2.46", "guest_moves_Å": 3.0, "film's_largest_move_Å": 0.7}, {"top_eV": 0.88, "neighbours_at_the_top_Å": "O 1.72, O 1.74, O 1.88, In 2.49, In 2.53, In 2.77", "next_site_eV": 0.65, "neighbours_there_Å": "O 1.82, O 1.92, O 1.93, O 2.01, In 2.47, In 2.58, In 2.62", "guest_moves_Å": 2.1, "film's_largest_move_Å": 0.8, "lesser_sites_passed": 1}, {"top_eV": 0.87, "neighbours_at_the_top_Å": "O 1.87, O 1.87, O 2.18, O 2.38, In 2.48, O 2.50, In 2.55, In 2.56", "next_site_eV": 0.09, "neighbours_there_Å": "O 1.77, O 1.89, O 2.02, O 2.05, In 2.48", "guest_moves_Å": 2.1, "film's_largest_move_Å": 0.5}, {"top_eV": 0.74, "neighbours_at_the_top_Å": "O 1.73, O 1.81, O 1.95, O 2.07, In 2.39, In 2.60", "next_site_eV": 0.46, "neighbours_there_Å": "O 1.78, O 1.88, O 1.98, O 1.99, In 2.45, In 2.60", "guest_moves_Å": 2.1, "film's_largest_move_Å": 1.6, "lesser_sites_passed": 2}, {"top_eV": 0.65, "neighbours_at_the_top_Å": "O 1.79, O 1.93, O 1.95, In 2.48", "next_site_eV": 0.58, "neighbours_there_Å": "O 1.89, O 1.91, O 2.10, O 2.19, In 2.56", "guest_moves_Å": 1.6, "film's_largest_move_Å": 0.3}], "film's_bonds_changed_at_the_end": {"broken": {"In–O": 7}, "made": {"In–O": 4}}, "lasting_change_in_the_film_eV": 0.04}}, "cell 2": {"search": "294 pulls and 19 bands met 79 sites and 25 converged saddles, in 8,190 force calls, of which the last 3,872 gained little or nothing.", "barrier_eV": {"r²SCAN": 1.92, "r²SCAN+rVV10": 1.92, "PBEsol": 1.83, "HSE06": 2.0, "DD-PBE0": 1.98}, "r²SCAN": {"lowest_site": {"film's_bonds_changed": "none", "neighbours_Å": "O 1.89, O 1.98, O 1.99, O 2.07", "guest's_Bader_charge_e": 0.89, "cell's_moment_μB": 0, "film's_strain_energy_eV": 0.83, "atoms_within_3.6_Å_of_the_guest_xyz": "O 1.61 0.90 0.40; O -1.48 0.94 0.92; O 0.03 -1.78 0.88; O -0.02 -0.91 -1.86; In -1.99 -1.02 1.47; In 1.24 2.49 -0.93; In 0.93 -2.65 -0.98; O -0.50 2.11 -2.08; In 1.89 -1.46 1.93; In -2.24 2.05 -0.73; O -2.65 -1.66 -0.49; O 2.63 -1.90 -0.02; In 3.20 -0.19 -1.11; In 0.33 0.59 -3.37; In -2.03 -1.26 -2.50; O 2.21 1.26 -2.38"}, "highest_top": {"distance_from_the_lowest_site_Å": 7.8, "film's_bonds_changed_since_then": "none", "neighbours_Å": "O 1.74, O 1.78, O 1.78, In 2.40, In 2.47, In 2.49, O 2.53", "guest's_Bader_charge_e": 0.86, "cell's_moment_μB": 0, "film's_strain_energy_eV": 1.19, "atoms_within_3.6_Å_of_the_guest_xyz": "O 1.20 -0.16 1.24; O 0.15 -0.82 -1.57; O -0.92 1.53 -0.07; In -1.72 0.34 -1.64; In 1.03 -2.24 0.11; In -0.43 1.29 2.08; O -0.87 -2.16 0.99; In 2.63 1.15 0.21; O 1.34 2.56 1.17; O -1.83 -0.12 2.61; O -3.21 -0.61 -0.55; O 2.59 1.09 -1.84; In -2.79 -1.51 1.28; In 1.90 -0.50 -2.88; O 2.61 -1.96 -1.25; In -0.26 3.53 0.10"}, "hops": [{"top_eV": 1.53, "neighbours_at_the_top_Å": "O 1.82, O 1.94, O 2.05, In 2.55, In 2.89", "next_site_eV": 0.78, "neighbours_there_Å": "O 1.91, O 1.97, O 2.02, O 2.38", "guest_moves_Å": 6.4, "film's_largest_move_Å": 0.5, "lesser_sites_passed": 1}, {"top_eV": 1.92, "neighbours_at_the_top_Å": "O 1.74, O 1.78, O 1.78, In 2.40, In 2.47, In 2.49, O 2.53", "next_site_eV": 1.7, "neighbours_there_Å": "O 1.89, O 1.94, O 2.02, O 2.23, O 2.37, O 2.40, In 2.44, In 2.45, In 2.51", "guest_moves_Å": 3.3, "film's_largest_move_Å": 0.6, "lesser_sites_passed": 1}, {"top_eV": 1.87, "neighbours_at_the_top_Å": "O 1.81, O 1.83, O 1.83, O 2.32, In 2.35, In 2.38, In 2.41", "next_site_eV": 0.37, "neighbours_there_Å": "O 1.91, O 1.93, O 1.96, O 2.20", "guest_moves_Å": 2.6, "film's_largest_move_Å": 0.4}, {"top_eV": 1.73, "neighbours_at_the_top_Å": "O 1.80, O 1.90, O 1.96, In 2.38, In 2.46, O 2.53", "next_site_eV": 1.37, "neighbours_there_Å": "O 1.86, O 1.90, O 1.92, O 2.04, In 2.52, In 2.54", "guest_moves_Å": 3.9, "film's_largest_move_Å": 0.4}, {"top_eV": 1.92, "neighbours_at_the_top_Å": "O 1.86, O 1.86, O 2.20, O 2.35, In 2.53, In 2.54, In 2.56", "next_site_eV": 0.65, "neighbours_there_Å": "O 1.81, O 1.87, O 1.97, O 2.08", "guest_moves_Å": 3.9, "film's_largest_move_Å": 0.5, "lesser_sites_passed": 1}, {"top_eV": 0.82, "top_is": "the highest point of a pull or a band, as no saddle converged", "neighbours_at_the_top_Å": "O 1.82, O 1.95, O 2.28, O 2.35", "next_site_eV": 0.44, "neighbours_there_Å": "O 1.92, O 1.95, O 1.97, O 2.00", "guest_moves_Å": 2.4, "film's_largest_move_Å": 1.0}], "film's_bonds_changed_at_the_end": {"broken": {"In–O": 2}, "made": {"In–O": 1}}, "lasting_change_in_the_film_eV": 0.0}}}, "run_times": ["further relaxations at one charge, in r²SCAN at the searches' cutoff, in our DFT code, 2 runs (106 atoms): 844 to 901 s each on 8 vCPUs (AMD EPYC).", "a stretch of the search for hops, in r²SCAN at the searches' cutoff, in our DFT code, 6 runs (106 atoms): 4,260 to 7,415 s each on 16 vCPUs (Intel Xeon, Intel Xeon 6975P-C).", "single points in r²SCAN, with the search for lower states, in our DFT code, 7 runs (105 to 106 atoms): 244 to 870 s each on 8 vCPUs (AMD EPYC, Intel Xeon).", "single points in r²SCAN, then r²SCAN+rVV10, then PBEsol, with the search for lower states, in our DFT code, 6 runs (106 atoms): 174 to 514 s each on 8 vCPUs (Intel Xeon).", "single points in HSE06, then DD-PBE0, with the search for lower states, in our DFT code, 6 runs (106 atoms): 432 to 776 s each on 16 vCPUs (AMD EPYC, Intel Xeon).", "relaxations of the film with the guest taken out, in r²SCAN at the searches' cutoff, in our DFT code, 2 runs (105 atoms): 125 to 128 s each on 4 vCPUs (AMD EPYC).", "bands that could complete a lower chain, in r²SCAN at the searches' cutoff, in our DFT code (106 atoms): 32 s on one H100."]}